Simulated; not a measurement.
{"formula": "ZrP2S6", "space_group": "P4_2/m", "property": "dielectric response", "method": {"name": "r²SCAN perturbation theory, at 0 K", "program": "dft", "known_error": "In our tests against measurements, in r²SCAN, electronic permittivities over 5, in transition metals' compounds, were typically 16% too high (12 crystals), and static ones under 20 in those compounds were 13% off (10, mostly measured at room temperature)."}, "notes": ["The indices and the reflectance, at normal incidence, hold well below the gap and above the vibrations, and the polarisability is by Clausius and Mossotti's relation. A single permittivity is a mean over directions, and the single index and the reflectance follow from the mean electronic permittivity. The principal indices are listed lowest first, and the birefringence is their spread.", "Tensors have x along a and y in the plane of a and b, and a Born tensor is that of the atom at its site's listed position, with a row for each direction of the field. An element's sites are numbered in the structure's order.", "The listed frequencies are harmonic, at Γ and transverse, with each degenerate set given once. Stability away from Γ wasn't calculated.", "The remaining notes are on the crystal's structure and ground state.", "The gap in r²SCAN is typically 20 to 30% too narrow, by our tests."], "structure": {"cell": {"a": 6.799, "c": 9.548}, "sites": [["Zr", "2e", 0, 0, 0.25], ["P", "4j", 0.0554, 0.3431, 0], ["S", "4j", 0.1807, 0.8405, 0], ["S", "8k", 0.2071, 0.3067, 0.1791]], "relaxed_in": "r²SCAN", "starting_structure": "a calculated one from the Materials Project"}, "values": {"static_permittivity": 8.82, "electronic_permittivity": 5.66, "ionic_permittivity": 3.16, "refractive_index": 2.38, "principal_refractive_indices": [2.243, 2.243, 2.628], "birefringence": 0.386, "reflectance_below_the_gap": 0.166, "electronic_polarisability_Å3_per_formula_unit": 32.0, "static_permittivity_tensor": [[7.27, 0, 0], [0, 7.27, 0], [0, 0, 11.9]], "electronic_permittivity_tensor": [[5.03, 0, 0], [0, 5.03, 0], [0, 0, 6.91]], "born_charges_e": [{"site": "Zr", "mean": 4.07, "tensor": [[3.67, -0.61, 0], [0.61, 3.67, 0], [0, 0, 4.89]]}, {"site": "P", "mean": 2.23, "tensor": [[0.81, 0.11, 0], [-0.4, 2.68, 0], [0, 0, 3.19]]}, {"site": "S1", "mean": -1.41, "tensor": [[-0.54, -0.16, 0], [-0.34, -1.6, 0], [0, 0, -2.08]]}, {"site": "S2", "mean": -1.43, "tensor": [[-0.57, -0.18, -0.16], [-0.14, -1.93, 0.87], [-0.3, 0.9, -1.78]]}], "infrared_active_frequencies_cm-1": [84, 117, 136, 155, 170, 225, 253, 262, 287, 463, 592, 602], "permittivity_that_each_adds": [0.02, 0.11, 0.12, 0.86, 0.26, 0.02, 0.49, 0.2, 0.76, 0.11, 0.03, 0.2], "other_optical_frequencies_cm-1": [58, 94, 107, 135, 143, 156, 162, 174, 178, 187, 189, 237, 239, 256, 269, 295, 295, 301, 383, 387, 547, 551, 587, 596, 605, 633], "highest_polar_longitudinal_frequency_cm-1": 629}, "ground_state": {"method": "r²SCAN", "program": "dft", "energy_above_hull_meV_per_atom": 0, "magnetic_order": "none"}, "notes_on_the_results": {"notes": ["Of the 3.16 that the ions add to the mean permittivity, 0.86 comes from the vibration at 155 cm⁻¹ (kinetic energy 65% Zr and 31% S), 0.76 from that at 287 cm⁻¹ (72% S, 18% Zr and 10% P) and 0.49 from that at 253 cm⁻¹ (89% S and 10% P). The lowest vibration that adds 0.1 or more is at 117 cm⁻¹ (96% S), and adds 0.11. The polar vibrations' mean frequency, weighted by what each adds and taken over inverse squares, is 198 cm⁻¹.", "The lowest optical vibration's kinetic energy is 80% S and 17% Zr, and the highest one's 60% P and 40% S.", "The structure's symmetry forbids piezoelectricity."]}, "run_times": {"this_property": ["r²SCAN DFPT Γ-point phonons, permittivity and Born charges with their ground state (18 atoms, 36 k-points, 144-point k-mesh for the field's response in a reduced basis): 6.3 min on 16 vCPUs (AMD EPYC)."]}}